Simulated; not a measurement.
{"formula": "ZnNiCoO(PO4)2", "space_group": "Pnma", "property": "refractive index and optical absorption", "method": {"name": "r²SCAN+U by independent particles, moved to HSE06's gap, without excitons, local fields, phonons or spin–orbit coupling", "program": "dft", "known_error": "We have no test on magnets, and in our tests on 54 other crystals with direct gaps over 1.2 eV, it missed the refractive index measured below the gap by 3% on average."}, "notes": ["HSE06 can hold up moments and open a false gap in a compound that is really a metal, as many with one d electron or a mixed valence are.", "The onsets share the error of HSE06's gap. In our tests on 44 magnetic insulators of 3d metals, HSE06 missed the measured gap, mostly an edge of absorption, by 0.7 eV on average, and was usually too wide.", "Coordinates of k are in the reciprocal axes of the conventional cell.", "The remaining notes are on the crystal's structure and ground state.", "In our tests on oxides, the gap in r²SCAN with a U missed measured ones by 0.5 eV on average, and was about as often too wide as too narrow.", "r²SCAN+U can choose the wrong magnetic order, or give one to a crystal that really has none."], "caution": "Some of these results are doubtful; see the notes after them.", "structure": {"cell": {"a": 13.847, "b": 6.129, "c": 7.425}, "sites": [["Zn", "4c", 0.2268, 0.25, 0.0697], ["Ni", "4a", 0, 0, 0], ["Co", "4c", 0.1172, 0.25, 0.6571], ["P", "4c", 0.3028, 0.25, 0.6233], ["P", "4c", 0.4342, 0.25, 0.1492], ["O", "4c", 0.0041, 0.25, 0.5029], ["O", "4c", 0.054, 0.25, 0.8516], ["O", "4c", 0.2173, 0.25, 0.4852], ["O", "4c", 0.2504, 0.25, 0.8061], ["O", "4c", 0.4858, 0.25, 0.332], ["O", "8d", 0.1403, 0.5615, 0.6438], ["O", "8d", 0.1403, 0.5363, 0.0972]], "relaxed_in": "r²SCAN+U (U = 2.4 eV on Ni and 2.3 eV on Co)", "starting_structure": "a calculated one from the Materials Project"}, "values": {"refractive_index_at_long_wavelengths": 2.17, "electronic_permittivity": 4.72, "refractive_index_at_589_nm": 2.96, "refractive_index_at_589_nm_by_polarisation": {"along a": 2.61, "along b": 3.56, "along c": 2.63}, "birefringence_at_long_wavelengths": 0.124, "birefringence_at_589_nm": 0.951, "abbe_number": null, "onset_of_direct_absorption_at_1_per_μm_eV": 1.89, "onset_above_band_gap_eV": 0.35, "onset_of_direct_absorption_at_10_per_μm_eV": 2.14, "direct_absorption_at_589_nm_per_μm": 6.3, "efficiency_of_an_ideal_solar_cell_0.5_μm_thick_by_direct_absorption_percent": 21.2}, "ground_state": {"method": "r²SCAN+U", "program": "dft", "energy_above_hull_meV_per_atom": 104, "magnetic_order": "ferrimagnetic", "kind_of_order_is_decided_in_this_method": false}, "notes_on_the_results": {"notes": ["Every transition is moved up by 0.86 eV, which makes the least direct gap 1.70 eV, as in HSE06. The band gap in HSE06 is 1.54 eV, and without a phonon or the flip of a spin nothing is absorbed between the two.", "The transition across r²SCAN+U's least direct gap, at a point near k = (0.33, 0, 0), is forbidden or nearly so: its Kane energy 2|p|²/m is under 0.01 eV. The first transition at that point whose mean Kane energy is 1 eV or more lies 0.90 eV higher.", "Some polarisation reaches 1 per μm at 1.85 eV, and at 2.04 eV all of them do, a spread of 0.19 eV. By axis, it is first reached at 1.99 eV along a, 1.85 eV along b and 2.04 eV along c.", "Up to 9 eV, the mean ε₂, smoothed by 0.1 eV, has peaks of 5.8 at 2.6 eV, 1.5 at 5.8 eV and 1.6 at 6.6 eV.", "Light of 589 nm lies above the direct gap, so the index there is the real part of a complex one, which we haven't tested and which can change fast with the wavelength. The mean index rises by 0.1413 from 656 to 486 nm, for an Abbe number of 14.0, which doesn't count, since the crystal absorbs at or near those wavelengths.", "Sunlight (AM1.5G) offers 27.6 mA/cm² above the band gap of 1.54 eV, of which a film 500 nm thick on a mirror, with no reflection at its front, absorbs 18.6 by direct transitions. With only the radiative loss of a perfect absorber with that gap, a film's efficiency would be 21.2%. That is as uncertain as the absorption near the edge.", "The shift exceeds the gap that it corrects, so the strength of the absorption near the edge is uncertain. Where that absorption is strong, the index is uncertain too, even at long wavelengths. In a magnet one shift for all transitions is crude, and those within an ion's own shell, which colour many such crystals, are missing.", "The remaining notes are on the crystal's structure and ground state.", "Started from a learned potential's guess instead, DFT relaxes the crystal into another form, with space group Pnma and 10.79 Å³ per atom, which is 10 meV per atom lower, and which the energy above the hull doesn't count.", "The magnetic order is undecided, since the lowest states are too close to rank with confidence.", "The gap depends on the order: in r²SCAN+U and on the same k-points, another state, with opposed spins and no net moment, has a gap that is 0.09 eV wider."]}, "run_times": {"this_property": ["HSE06 single point with band energies (56 atoms, 18 k-points, bands at 9 k-points, spin-polarised): 3.2 min on 32 vCPUs (Intel Xeon).", "r²SCAN+U single point with independent-particle optics (56 atoms, 64 k-points, 409 bands, k·p interpolation between the k-points, spin-polarised): 8.4 min on 16 vCPUs (Intel Xeon).", "r²SCAN+U single point with independent-particle optics (56 atoms, 64 k-points, 1 k-point for the optics, 109 empty bands, spin-polarised): 5.5 min on 16 vCPUs (Intel Xeon).", "Together these used 5.4 vCPU-hours."]}}